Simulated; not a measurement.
{"formula": "Sr2Au3Zn6", "space_group": "P-62m", "property": "orbital make-up of the electronic states", "method": {"name": "r²SCAN, with Löwdin's projections of the states", "program": "our DFT code", "known_error": "In our tests on 61 crystals, our DFT code and VASP agreed within 0.05 eV on a centre and 1 point on a share nine times in ten, but another choice of orbitals often changes a share by 10 to 60% of itself, and typically moves a centre by 0.1 eV, or by 0.3 for an early metal's d and 0.7 for a metal's p."}, "notes": ["Our DFT code projects the states on free atoms' orbitals, made orthogonal by Löwdin's method, and our own script averages over energy, so counts and shares are approximate.", "A shell's centre is the mean energy of the middle 80% of its filled states, over all its element's atoms, and its marks are the means around their 10% and 90% points. Its count includes its share of the bonds, so a formally empty shell has one too.", "In our tests against measurement (in arXiv:1505.05245 and arXiv:2007.11150), r²SCAN put the d states of Zn and Cd 1.6 to 3.2 eV too high.", "Energies are from the Fermi level, and states are counted down to −12 eV, or −17 for Zn 3d. A shell may have gaps between its marks, so its centre is a mean and needn't be a level. Weight in a distant band can pull a mark far out, and the centre too.", "Densities of states are of both spins, and are converged to about 5%, except beside narrow peaks and in dips. Those at the Fermi level are averaged over about 0.1 eV, so beside a steep edge they take in its tail.", "The empty d shell of Sr is projected on for the shares, and not for the counts.", "The d shell of Sr is wide enough to take in part of the neighbours' states, so its weight at the Fermi level can be too high.", "These states are calculated without spin–orbit coupling, which would split Au 5d."], "caution": "Some of these results are doubtful; see the notes after them.", "structure": {"cell": {"a": 7.851, "c": 4.236}, "sites": [["Sr", "2c", "1/3", "2/3", 0], ["Au", "3g", 0.3841, 0, 0.5], ["Zn", "3f", 0.1855, 0, 0], ["Zn", "3g", 0.7217, 0, 0.5]], "relaxed_in": "r²SCAN", "starting_structure": "a calculated one from the Alexandria database"}, "values": {"filled_shells": {"Au 5d": {"electrons_per_atom": 9.8, "centre_eV": -4.95, "lower_mark_eV": -6.2, "upper_mark_eV": -4.2}, "Zn 3d": {"electrons_per_atom": 10.0, "centre_eV": -7.51, "lower_mark_eV": -8.0, "upper_mark_eV": -6.9}}, "states_at_the_fermi_level_per_eV_per_atom": 0.39, "mean_states_per_eV_per_atom_in_ranges_from_the_fermi_level": {"−1.5 to 0 eV": 0.33, "−0.3 to 0 eV": 0.45, "0 to 0.3 eV": 0.43, "0 to 1.5 eV": 0.41}, "shares_at_the_fermi_level_percent": {"Sr 4d": 24, "Au 5d": 3, "Zn 3d": 1, "the rest": 72}, "states_at_the_fermi_level_per_eV_per_atom_of_its_element": {"Sr 4d": 0.51, "Au 5d": 0.049, "Zn 3d": 0.005}}, "ground_state": {"method": "r²SCAN", "program": "our DFT code", "energy_above_hull_meV_per_atom": 51, "magnetic_order": "none"}, "notes_on_the_results": {"notes": ["Within 1.5 eV of the Fermi level the density of states, per eV and atom and averaged over about 0.1 eV, is highest (0.50) at +0.30 eV. Within 1.5 eV of the Fermi level it is lowest (0.23) at the lower end of that range.", "The rest of the states lies in shells that aren't named, such as most elements' outer s, or in no orbital, as between the atoms. At the Fermi level it is so large that the named shells are a poor description. Most metals' empty p shells aren't projected on, so their neighbours' counts and shares take in part of that weight."]}, "run_times": {"this_property": ["Our DFT code, r²SCAN single point with density of states, 2 runs (11 atoms, 324 k-points, 1,600-point k-mesh for the density of states): 38 s each on 16 vCPUs (AMD EPYC).", "Of these, the runs added for the analysis of the shells (methods run: r²SCAN) used 10 vCPU-minutes.", "Of these, the runs added for the analysis of the Fermi level (methods run: r²SCAN) used 10 vCPU-minutes.", "A calculation may also rest on runs that weren't added for it."]}}